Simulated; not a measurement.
{"formula": "Cs2PuI5Cl", "space_group": "I4mm", "property": "effective masses", "method": {"name": "r²SCAN+rVV10 without spin–orbit coupling or phonons, as the bare bands' conductivity masses, averaged over each edge's carriers at 300 K", "program": "The DFT code and BoltzTraP2 26.3.1", "known_error": "We have no test on magnets or on bands as narrow as its electrons', whose masses depend strongly on the functional, and whose real carriers often hop as small polarons."}, "notes": ["A carrier's mass is the harmonic mean over directions.", "The distance to the next band is the least at one k-point, among the states within 0.1 eV of the edge.", "The masses are averaged over magnetic domains.", "A density-of-states mass is that of one band with both spins which would hold as many carriers.", "The moments are held in their order, which a real crystal may have lost at 300 K. Another order, even of nearly the same energy, can halve or double a heavy mass.", "In reality an actinide's 5f bands are much changed by spin–orbit coupling and by correlation, which are left out, so the figures for any edge that is made of them are only a rough guide.", "Coordinates of k are in the reciprocal axes of the conventional cell.", "The remaining notes are on the crystal's structure and ground state.", "A partly filled 5f shell has several states in r²SCAN, and a calculation can end in one that is up to 0.1 eV per atom above the lowest, with another gap and another ranking of the magnetic orders.", "r²SCAN puts the filled 5f levels of plutonium too high and the empty ones too low, so the real gap may be much wider than r²SCAN's, as it was by 1.5 to 2 eV in our tests of three dioxides.", "With spin–orbit coupling a gap in r²SCAN+rVV10 is usually too narrow, so it needn't be nearer the real one than the gap without.", "r²SCAN+rVV10 can choose the wrong magnetic order, or give one to a crystal that really has none."], "caution": "Some of these results are doubtful; see the notes after them.", "structure": {"cell": {"a": 8.327, "c": 11.307}, "sites": [["Cs", "4b", 0, 0.5, 0], ["Pu", "2a", 0, 0, 0.242], ["I", "2a", 0, 0, 0.5057], ["I", "8c", 0.2543, 0.2543, 0.2514], ["Cl", "2a", 0, 0, 0.0149]], "relaxed_in": "r²SCAN+rVV10", "starting_structure": "a calculated one from the Alexandria database"}, "values": {"electron_mass_mₑ": 7.9, "electron_masses_by_direction_mₑ": {"in the ab plane": 6.1, "along c": 20}, "electron_density_of_states_mass_mₑ": 6.0, "effective_density_of_conduction_states_at_300_K_per_cm3": 3.7e+20, "conduction_bottom_at": "zone-boundary point k = (0.5, 0.5, 0)", "distance_to_the_next_conduction_band_of_its_spin_eV": 0.0, "distance_to_the_conduction_bottom_of_the_other_spin_eV": 1.64, "hole_mass_mₑ": 1.3, "hole_masses_by_direction_mₑ": {"in the ab plane": 1.6, "along c": 0.96}, "hole_density_of_states_mass_mₑ": 1.9, "effective_density_of_valence_states_at_300_K_per_cm3": 6.4e+19, "valence_top_at": "near k = (0.19, 0.19, 0)", "distance_to_the_next_valence_band_of_its_spin_eV": 0.03, "distance_to_the_valence_top_of_the_other_spin_eV": 0.14}, "ground_state": {"method": "r²SCAN+rVV10", "program": "dft", "energy_above_hull_meV_per_atom": 20, "magnetic_order": "ferromagnetic", "kind_of_order_is_decided_in_this_method": false}, "notes_on_the_results": {"notes": ["Spin–orbit coupling, which is left out, takes much of r²SCAN+rVV10's gap, so the real masses may be far from these, and even several times lighter.", "HSE06 puts the conduction bottom at zone-boundary point k = (0, 0, 1), so the electrons' masses may differ from these.", "HSE06 puts the valence top at Γ, so the holes' masses may differ from these.", "The gap of these bands, 0.58 eV, is well under HSE06's, 1.31, so their edges may be other states than the real ones, or have other shapes.", "The remaining notes are on the crystal's structure and ground state.", "The ground state's moments on plutonium are the spins alone, without the orbital moments that spin–orbit coupling brings. The real moments on plutonium, and their order, may be quite different, or they may vanish.", "The magnetic order is undecided, since an order that lay near or below parallel spins in rougher runs has no final run on this structure.", "A distortion to a lower symmetry shifts atoms by up to 0.03 Å, which is averaged out in the structure that is given."]}, "run_times": {"this_property": ["r²SCAN+rVV10 single point with band energies, 6 runs (9 atoms, 5×5×5 k-mesh, spin-polarised): from 1.9 min (bands at 2 k-points) to 6.0 min (bands at 320 k-points) on 16 vCPUs, summing to 23 min.", "BoltzTraP2, band interpolation and Boltzmann transport (9 atoms, 11 bands, 421 irreducible k-points): 5 s on 4 vCPUs (AMD EPYC).", "Together these used 6.0 vCPU-hours."]}}